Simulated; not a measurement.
{"formula": "CoFeF4", "space_group": "Pnc2", "property": "magnetic ordering temperature, exchange couplings and magnons", "method": {"name": "r²SCAN+U (U = 2.3 eV on Co and 2.5 eV on Fe) fit to collinear orders' energies, with a classical Monte Carlo", "program": "The DFT code and UppASD 6.0.2", "known_error": "On oxides and fluorides with a U it was mostly too low, and came within a quarter of the measured ordering temperature for 7 of 9 in our first test but only 1 of 11 in a second, where it gave 0.1 to 2 times the measured one, and it was far too high for a ferromagnetic iodide."}, "notes": ["The couplings are from the energies of collinear orders, with the relaxed crystal held. 12 runs were made, in cells of up to 24 atoms. The k-meshes have 36 to 72 points.", "The magnons are from linear spin-wave theory without anisotropy.", "The Curie–Weiss temperature is much rougher than an ordering temperature, and can have the wrong sign where couplings compete.", "A coupling's neighbours are the number of such pairs that an atom of its first site has, on average.", "With a U the couplings and magnons may still be too strong. Classical spins order too low, which can hide that in the temperature.", "The remaining notes are on the crystal's structure and ground state.", "In our tests on five chlorides and bromides, the gap in r²SCAN with a U was up to 1.5 eV too narrow. We have tested no fluoride, whose gap may be several eV too narrow.", "r²SCAN+U can choose the wrong magnetic order, or give one to a crystal that really has none."], "structure": {"cell": {"a": 5.374, "b": 4.664, "c": 5.694}, "sites": [["Co", "2a", 0, 0, 0], ["Fe", "2b", 0.5, 0, 0.3009], ["F", "4c", 0.1635, 0.2331, 0.2651], ["F", "4c", 0.329, 0.7258, 0.5271]], "relaxed_in": "r²SCAN+U (U = 2.3 eV on Co and 2.5 eV on Fe)", "starting_structure": "a calculated one from the Alexandria database"}, "values": {"neel_temperature_K": 51, "mean_field_temperature_K": 67, "curie_weiss_temperature_K": -58, "model_keeps_the_order": true, "magnon_bandwidth_meV": 11, "fastest_magnon_speed_km_per_s": 3.2, "mean_spins_with_what_they_induce_μB": {"Co": 3.0, "Fe": 4.0}, "chief_couplings": [{"pair": "Co–Fe", "distance_Å": 3.19, "neighbours": 2, "spins": "parallel", "J_meV": 0.55}, {"pair": "Co–Fe", "distance_Å": 3.73, "neighbours": 2, "spins": "opposed", "J_meV": -2.81}, {"pair": "Co–Fe", "distance_Å": 3.73, "neighbours": 2, "spins": "opposed", "J_meV": -0.89}, {"pair": "Co–Co", "distance_Å": 3.68, "neighbours": 4, "spins": "opposed", "J_meV": -1.78}, {"pair": "Co–Co", "distance_Å": 4.66, "neighbours": 2, "spins": "parallel", "J_meV": -0.02}, {"pair": "Fe–Fe", "distance_Å": 3.68, "neighbours": 4, "spins": "opposed", "J_meV": -2.51}]}, "ground_state": {"method": "r²SCAN+U", "program": "dft", "energy_above_hull_meV_per_atom": 21, "magnetic_order": "antiferromagnetic"}, "notes_on_the_results": {"notes": ["They are fitted to E = −Σ J e·e over pairs of unit vectors, so a positive J favours parallel spins. There are 7 couplings, out to 4.7 Å, which take in those of longer bonds. Of the couplings, 1 is too small to tell from none, and taken as none. The fit misses the energies by 0.01 meV per spin, where those energies span 16 meV per spin.", "All of one atom's couplings add up to: Co +15.6, Fe +18.5 meV. In such a sum each counts as positive where it favours this order. In the model, parallel spins lie 16 meV per spin above this order, with the structure held.", "In the model this order is stable against every small turn, so no spiral, canting or other order lies lower.", "With the same couplings, quantum spins that all had one S would have mean-field and Curie–Weiss temperatures (S + 1)/S times as large as these classical ones. But the model's moments differ in size, and if the real spins do too, no such factor holds.", "The remaining notes are on the crystal's structure and ground state.", "Another structure of this formula, one built by analogy with a form of NaMnF₄, in space group P2_1/c, lies 20 meV per atom below the crystal."]}, "run_times": {"this_property": ["r²SCAN+U single point, 10 runs (spin-polarised): from 23 s (12 atoms, 72 k-points) to 2.0 min (24 atoms, 36 k-points) on 4 vCPUs (Intel Xeon), summing to 9.3 min.", "r²SCAN+U single point, 2 runs (24 atoms, 36 k-points, spin-polarised): 46 to 54 s each on 16 vCPUs (Intel Xeon).", "UppASD, classical Heisenberg Monte Carlo temperature scan with the model's ground state and spin waves (4 spins and 22 couplings per cell, supercells of some thousands of spins): 21 s on 16 vCPUs (AMD EPYC).", "Together these used 70 vCPU-minutes."]}}